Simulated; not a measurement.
{"formula": "Zr2AuP", "space_group": "R-3m", "property": "optical response and colour of a metal", "method": {"name": "r²SCAN", "program": "dft", "known_error": "In our tests on 21 metals, its reflectance near 633 nm missed the measured one by 4 percentage points in the median, but by 19 to 28 in copper, TiN and AuAl₂, and in an earlier test by 38 in VN."}, "notes": ["The spectrum is that of independent particles, without local fields or spin–orbit coupling. The free electrons' damping isn't calculated, but taken as 0.1 eV. The transitions between bands are smeared by 0.1 eV, and their lifetimes, which would smooth peaks and dips, are left out.", "A reflectance is a flat surface's at normal incidence, and the colour is that of its mirror reflection in daylight. They and ε are means over polarisations. The film is free-standing and has that mean ε, and the sunlight is AM1.5G. The sphere is far smaller than the wavelength, and a value for a range is a mean over photon energy.", "r²SCAN puts the filled d bands of Au too high, so any transitions from them begin too low, in a true metal by some tenths of an eV.", "The lowest plasmon is taken as the first energy at which ε₁ rises through zero with an ε₂ under 2, or under 5 if that zero is sharp. The strongest peak of energy loss can lie far higher. Over 8 eV ε₁ often grazes zero, so the plasmon can be many eV wide, and another zero could have counted. Its energy hasn't been tested against measurement."], "values": {"unscreened_plasma_energy_of_free_electrons_eV": 3.0, "least_unscreened_plasma_energy_over_polarisations_eV": 2.86, "polarisation_of_plasmon_and_onset": "none, as they are those of the mean ε", "lowest_plasmon_eV": 16.19, "interband_onset_eV": null, "reflectance_percent": {"450 nm": 43, "550 nm": 45, "633 nm": 50, "650 nm": 51}, "permittivity_at_633_nm": {"ε1": 0.29, "ε2": 15}, "interband_ε2": {"0.5 eV": 49, "0.75 eV": 44, "1 eV": 34, "1.25 eV": 31, "1.5 eV": 28, "2 eV": 15, "3 eV": 11, "5 eV": 9.5}, "colour_CIELAB": {"L*": 73, "a*": 2, "b*": 3, "C*": 4}, "sunlight_absorbed_by_an_opaque_piece_percent": 46, "daylight_through_a_10_nm_film_percent": 31, "width_of_hyperbolic_range_eV": 0.0, "absorption_of_a_small_sphere_in_water_um2_per_um3": {"400 to 700 nm": 16, "700 to 1350 nm": 5.1}, "mean_interband_ε2_from_800_to_2500_nm": 37}, "structure": {"cell": {"a": 3.653, "c": 20.812}, "sites": [["Zr", "6c", 0, 0, 0.2379], ["Au", "3a", 0, 0, 0], ["P", "3b", 0, 0, 0.5]], "relaxed_in": "r²SCAN", "starting_structure": "a calculated one from the Alexandria database"}, "ground_state": {"method": "r²SCAN", "program": "dft", "energy_above_hull_meV_per_atom": 83, "magnetic_order": "none"}, "notes_on_the_results": {"notes": ["The free electrons' plasma energy is 3.00 eV (3.1 across c and 2.9 along c). The mean ε₁ first rises through zero at 0.47 eV, but with an ε₂ of 58 that is too damped to count as a plasmon. The lowest zero that is sharp, or has little loss, is the plasmon at 16.19 eV.", "Up to 8 eV, the mean ε₂ of the transitions between bands has a local peak of 15 at 3.6 eV. It is already over 1 at 0.3 eV, the lowest energy that is looked at, so no onset is given. A clear window, in which it stays under 1 just above the plasmon, is looked for only where the plasmon lies under 5 eV.", "At 633 nm, by axis, ε is −2.1 + 15i across c and 5.1 + 17i along c. Depending on the polarisation, it reflects 52% across c and 47% along c, a contrast of 5 points.", "Between 0.5 and 5 eV, a small sphere of it in water absorbs with its most prominent peak at 2.96 eV, where its cross-section for each volume is 21 μm² per μm³ and ε is 3.0 + 10i for the polarisation that absorbs most. By 5 eV that cross-section has risen further, to 49. The sphere's plasmon needs ε₁ near −3.5 and a small ε₂.", "From 3.81 eV to 5.54 eV, ε₁ is negative for one polarisation and positive for another, and that is the widest of several such stretches. But to count as hyperbolic it has to be larger in size than ε₂ in both, and no such range is 0.05 eV wide. Within that stretch it comes nearest at 3.99 eV, where ε is −3.8 + 15i across c and 3.2 + 13i along c."]}, "run_times": {"this_property": ["r²SCAN single point with independent-particle optics (4 atoms, 864 k-points, 59 bands, k·p interpolation between the k-points): 35 s on 4 vCPUs (Intel Xeon)."]}}